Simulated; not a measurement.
{"formula": "ScGeTe3", "space_group": "P2_1/m", "property": "Bader charges", "method": {"name": "r²SCAN+rVV10, with Bader's analysis of the density", "program": "our DFT code", "known_error": "In our tests on over 100 crystals, our DFT code's and VASP's mean charges of an element differed by 0.01 e in the median, and by about 0.3 e at most, in perchlorates, where our DFT code's match a calculation with all the electrons."}, "notes": ["Sites are numbered by element in the order of the structure's list, and are given only where an element's atoms differ by 0.05 e or more.", "A Bader charge is not an oxidation state: in a salt it's usually smaller, and in an alloy it also counts how the atoms share the space.", "Our own script averages the atoms' charges, and gives any maximum of the density on a bond between two like atoms of a non-metal or metalloid to those atoms.", "Electrons between the atoms, as in an electride, count as an atom's unless the density has a maximum there.", "The values leave out spin–orbit coupling."], "structure": {"cell": {"a": 6.945, "b": 4.152, "c": 10.236, "beta": 98.31}, "sites": [["Sc", "2e", 0.1151, 0.25, 0.1498], ["Ge", "2e", 0.2927, 0.25, 0.5372], ["Te", "2e", 0.5182, 0.25, 0.3152], ["Te", "2e", 0.7396, 0.25, 0.0017], ["Te", "2e", 0.9542, 0.25, 0.6562]], "relaxed_in": "r²SCAN+rVV10", "starting_structure": "a calculated one from the Alexandria database"}, "values": {"mean_charges_e": {"Sc": 1.66, "Ge": 0.47, "Te": -0.71}, "charges_of_unlike_sites_e": {"Te1": -0.41, "Te2": -1.0, "Te3": -0.72}, "mean_basin_volumes_Å3": {"Sc": 11.8, "Ge": 19.2, "Te": 38.3}}, "ground_state": {"method": "r²SCAN+rVV10", "program": "our DFT code", "energy_above_hull_meV_per_atom": 100, "magnetic_order": "none"}, "run_times": {"this_property": ["Our DFT code, r²SCAN+rVV10 single point with Bader charges (10 atoms, 294 k-points): 24 s on 16 vCPUs (AMD EPYC)."]}}